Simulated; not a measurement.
{"material": "amorphous SiO₂/largely crystalline HfO₂ with an oxide layer of 75% Sm and 25% Zr", "family": "dipole layers between amorphous silica and largely crystalline hafnia", "design": {"dopant": "Zr", "codopant": "Sm", "share": 75}, "added_cations_1e14_per_cm2": {"Sm": 5.44, "Zr": 1.81}, "method": "Learned potentials made this structure. NEP89 quenched the two films, and PET-MAD relaxed them, and then, with every mass set to 25 u, melted the middle of the stack at 5000 K, held it at 3200 K for 4.5 ps, cooled it to 1400 K in 9 ps and then to 100 K, and relaxed it. r²SCAN in our DFT code at 500 eV (PAW, Γ point, dipole correction) then relaxed it for up to 12 steps, towards 0.12 eV/Å. Atoms tagged 0 stayed where the potentials put them, and those tagged 2 moved as one body. The undoped stacks' and crystalline oxides' values were calculated beforehand in our DFT code, with the same PAW files. A threshold shift is the vacuum step of a blank, which is the same stack with a layer of HfO₂, less this stack's. The learned potential is poor for open 4f shells, so it melted Y in place of Sm, and only the DFT relaxation tells the two apart. There Sm is trivalent, with its 4f electrons held in the core, so their levels are left out of the gap.", "check_against_measurements": "This method missed its check: for six elements, differences between mean shifts were 0.32 V off, where 0.25 was allowed and predicting no change gives 0.44. That supports a large change's direction, and not its size. The other quantities are unchecked. No measured shift was compared for Sm. No measured shift was compared for Zr.", "limits": "There is no silicon channel, gate metal or fixed charge, and the layer was put at the interface by hand. The potentials have no explicit long-range electrostatics. PET-MAD's energies favour large dipoles more than r²SCAN's do, so it probably exaggerates differences between layers. The slab's free faces can set its gap. The melt's height is fixed by an assumed volume for each oxide, which the added thickness mostly repeats.", "note": "This is one small glass. Its step scatters from glass to glass by 0.6 to 1.2 V, depending on the layer, so only the mean of many is a prediction. A state's shares are as our DFT code divides it among the atoms, and another division would give other shares.", "caution": "Some of these results are doubtful; see the notes after them.", "zero_of_the_shifts": "The blank only adds HfO₂ to HfO₂, which should shift nothing, yet its vacuum step lies 0.26 ± 0.05 V from that of the stack with no layer, for an unknown cause. So the zero of these shifts is unsure by about that much, and those from the blank were mostly more negative than the measured ones.", "threshold_shift_of_all_cells_V": {"mean": -0.406, "standard_error": 0.067, "cells": 128, "mean_from_the_stack_with_no_layer": -0.142}, "r2SCAN": {"vacuum_step_hafnia_less_silica_eV": -1.174, "slab_gap_eV": 4.542, "highest_filled_state_shares": {"Si": 0.0, "O": 0.95, "Hf": 0.03, "Sm": 0.02, "Zr": 0.0}, "lowest_empty_state_shares": {"Si": 0.0, "O": 0.42, "Hf": 0.51, "Sm": 0.03, "Zr": 0.04}, "threshold_shift_V": -0.918, "largest_force_left_eV_per_angstrom": 0.335, "dopants": {"Sm": {"effective_coordination_number": 5.34, "oxygen_bond_angstrom": 2.326, "share_of_its_oxygens_on_Si": 0.43, "share_of_its_oxygens_on_Hf": 0.57}, "Zr": {"effective_coordination_number": 4.95, "oxygen_bond_angstrom": 2.04, "share_of_its_oxygens_on_Si": 0.33, "share_of_its_oxygens_on_Hf": 0.44}}, "Si_O_Si_bridges": 42, "oxygens_on_one_Si": 12, "O_O_bonds": 0}, "structure_from_the_learned_potentials": {"cell_angstrom": [10.5, 10.5, 29.0], "elements": "Si O Si Si Si O O O O Si O O Si O O O O O Si O O Si O O Si Si O Si O Si O O O O Si O O Si O Si O O O Si Si O Si Si Si O Si O O O Si O O O O O O O O Si O O O O O Si O O O Hf Hf Hf Hf Hf Hf O Hf O Hf O O O O O Hf Hf O O O O Hf O O O Hf O O O O O Hf O O O O Hf Hf Hf Hf O O O O O O O O Hf O Hf O O O Hf O O O O Hf O O O O Hf O Hf O O Hf O O Sm Sm O Zr O O O O Sm O Sm O Zr Sm Sm O O O O O", "tags": "111101100011101111100011001001100010010001111001001111000110010000110111121221211111212122211222211112121211212212112211112112211122112222221222111111111111111111111", "positions_angstrom": [[0.468, 6.392, 13.713], [9.807, 6.968, 14.71], [8.647, 8.085, 14.451], [2.571, 7.74, 9.334], [8.864, 7.868, 6.213], [10.473, 1.167, 11.143], [1.546, 7.541, 10.594], [5.533, 2.681, 6.551], [7.373, 4.471, 5.911], [2.384, 2.802, 8.766], [3.247, 9.17, 14.747], [9.253, 3.458, 9.857], [6.606, 5.609, 14.056], [10.433, 10.126, 8.441], [5.3, 0.029, 10.515], [8.387, 1.276, 9.482], [9.258, 7.957, 10.215], [3.336, 1.707, 9.545], [7.914, 7.531, 9.309], [9.747, 3.645, 5.262], [7.304, 3.575, 8.355], [9.928, 2.061, 5.642], [7.303, 7.2, 14.077], [1.76, 7.369, 13.709], [4.35, 5.27, 8.671], [6.373, 3.944, 7.061], [3.668, 8.827, 9.885], [0.784, 9.171, 7.429], [3.167, 4.187, 8.551], [0.015, 6.981, 10.71], [10.494, 5.687, 9.756], [6.188, 0.344, 5.532], [8.029, 0.079, 7.377], [1.421, 7.861, 8.115], [10.493, 2.761, 10.836], [2.064, 2.247, 7.303], [4.922, 0.519, 7.884], [5.762, 4.183, 11.471], [10.311, 8.581, 6.292], [8.949, 4.845, 6.043], [3.718, 6.763, 8.75], [10.318, 6.458, 12.232], [0.915, 5.0, 14.408], [9.189, 4.954, 9.155], [4.816, 1.108, 9.369], [1.906, 10.106, 6.746], [2.13, 1.106, 6.17], [7.505, 2.687, 9.712], [5.07, 1.144, 6.384], [5.334, 5.141, 7.402], [5.171, 8.874, 10.577], [5.208, 8.669, 12.153], [5.935, 2.166, 9.663], [7.906, 5.908, 9.494], [7.746, 10.481, 5.771], [3.649, 1.097, 5.586], [9.071, 6.394, 5.538], [5.054, 4.903, 10.135], [6.098, 5.406, 12.509], [9.815, 1.931, 7.271], [0.899, 1.515, 5.171], [5.03, 2.949, 12.244], [9.45, 4.824, 7.6], [9.256, 0.728, 8.21], [8.181, 7.773, 7.698], [7.981, 8.925, 5.332], [5.262, 5.977, 14.909], [7.24, 3.588, 11.06], [8.751, 1.072, 5.054], [1.887, 8.345, 15.001], [6.484, 8.196, 9.794], [1.186, 3.055, 9.787], [1.86, 6.444, 20.248], [7.018, 9.22, 23.516], [6.861, 10.364, 16.423], [8.768, 6.636, 22.418], [5.265, 1.384, 22.415], [3.465, 10.256, 19.891], [5.266, 6.633, 22.419], [8.722, 1.161, 20.253], [5.255, 2.347, 18.545], [5.328, 8.785, 16.493], [5.292, 7.773, 18.329], [8.567, 1.145, 16.615], [1.765, 0.015, 23.886], [8.872, 9.134, 19.951], [0.021, 5.227, 21.938], [0.198, 9.236, 17.942], [0.017, 9.223, 23.517], [1.766, 6.634, 22.422], [0.013, 10.476, 21.933], [5.364, 1.306, 16.617], [1.75, 1.138, 20.254], [3.514, 10.472, 21.931], [0.017, 3.97, 23.519], [7.018, 2.497, 22.127], [1.764, 2.821, 23.943], [5.22, 3.858, 19.987], [6.982, 5.072, 19.688], [1.724, 3.914, 19.771], [3.625, 3.681, 17.929], [8.768, 8.072, 23.944], [1.697, 9.094, 20.055], [5.266, 0.013, 23.888], [7.043, 10.114, 19.919], [0.018, 7.753, 22.127], [8.732, 6.308, 20.236], [8.421, 8.908, 15.856], [8.764, 0.013, 23.892], [3.562, 5.026, 19.755], [8.768, 1.385, 22.417], [3.517, 9.22, 23.516], [0.066, 5.171, 19.838], [1.766, 8.074, 23.946], [5.224, 1.116, 20.298], [3.39, 9.023, 18.171], [7.018, 10.47, 21.932], [3.516, 7.746, 22.13], [10.478, 1.386, 18.341], [3.484, 6.37, 18.164], [1.064, 3.823, 17.047], [1.775, 7.729, 18.51], [0.016, 2.504, 22.124], [0.055, 10.335, 19.807], [10.162, 1.393, 14.467], [7.018, 7.747, 22.128], [8.764, 5.262, 23.889], [1.839, 2.455, 18.285], [5.241, 9.056, 19.927], [0.162, 6.444, 18.278], [5.267, 2.821, 23.941], [3.513, 5.22, 21.936], [8.541, 2.202, 18.477], [5.247, 6.369, 20.194], [7.014, 5.221, 21.933], [3.516, 2.498, 22.128], [5.264, 5.262, 23.891], [3.515, 3.969, 23.519], [8.768, 2.821, 23.945], [1.764, 1.386, 22.413], [7.91, 1.311, 12.635], [5.267, 8.072, 23.942], [7.017, 3.968, 23.517], [1.766, 5.264, 23.898], [9.011, 9.069, 13.228], [3.667, 0.001, 16.463], [5.858, 0.986, 12.619], [1.773, 1.155, 16.511], [10.485, 0.313, 16.31], [6.908, 0.977, 18.469], [6.958, 3.52, 18.227], [6.88, 6.42, 18.197], [0.688, 9.401, 15.091], [8.809, 7.711, 18.251], [7.757, 4.563, 14.457], [9.664, 3.576, 14.215], [3.499, 1.157, 18.433], [9.573, 0.443, 12.802], [5.2, 8.191, 14.28], [2.505, 5.132, 16.305], [10.36, 3.483, 12.245], [9.105, 3.878, 19.46], [6.14, 10.294, 14.503], [7.044, 9.029, 18.152], [1.956, 7.366, 16.318]]}, "structure_after_r2SCAN": {"cell_angstrom": [10.5, 10.5, 29.0], "elements": "Si O Si Si Si O O O O Si O O Si O O O O O Si O O Si O O Si Si O Si O Si O O O O Si O O Si O Si O O O Si Si O Si Si Si O Si O O O Si O O O O O O O O Si O O O O O Si O O O Hf Hf Hf Hf Hf Hf O Hf O Hf O O O O O Hf Hf O O O O Hf O O O Hf O O O O O Hf O O O O Hf Hf Hf Hf O O O O O O O O Hf O Hf O O O Hf O O O O Hf O O O O Hf O Hf O O Hf O O Sm Sm O Zr O O O O Sm O Sm O Zr Sm Sm O O O O O", "tags": "111101100011101111100011001001100010010001111001001111000110010000110111121221211111212122211222211112121211212212112211112112211122112222221222111111111111111111111", "positions_angstrom": [[0.359, 6.886, 13.62], [9.673, 7.443, 14.604], [8.457, 8.49, 14.301], [2.576, 7.772, 9.289], [8.864, 7.868, 6.213], [10.463, 1.37, 11.248], [1.556, 7.614, 10.563], [5.533, 2.681, 6.551], [7.373, 4.471, 5.911], [2.384, 2.802, 8.766], [3.045, 9.894, 14.339], [9.2, 3.542, 9.882], [6.466, 5.962, 14.011], [10.433, 10.126, 8.441], [5.254, -0.004, 10.56], [8.419, 1.312, 9.498], [9.25, 8.058, 10.102], [3.356, 1.737, 9.566], [7.889, 7.577, 9.286], [9.747, 3.645, 5.262], [7.304, 3.575, 8.355], [9.928, 2.061, 5.642], [7.123, 7.561, 14.037], [1.561, 7.964, 13.485], [4.35, 5.27, 8.671], [6.373, 3.944, 7.061], [3.638, 8.952, 9.64], [0.784, 9.171, 7.429], [3.167, 4.187, 8.551], [-0.002, 7.111, 10.637], [10.494, 5.768, 9.741], [6.188, 0.344, 5.532], [8.029, 0.079, 7.377], [1.421, 7.861, 8.115], [10.517, 2.936, 10.837], [2.064, 2.247, 7.303], [4.922, 0.519, 7.884], [5.776, 4.424, 11.478], [10.311, 8.581, 6.292], [8.949, 4.845, 6.043], [3.718, 6.763, 8.75], [10.166, 6.742, 12.171], [0.896, 5.542, 14.29], [9.195, 5.031, 9.15], [4.814, 1.074, 9.388], [1.906, 10.106, 6.746], [2.13, 1.106, 6.17], [7.532, 2.726, 9.713], [5.07, 1.144, 6.384], [5.334, 5.141, 7.402], [5.091, 8.847, 10.448], [4.939, 8.307, 11.902], [5.983, 2.09, 9.752], [7.896, 5.95, 9.508], [7.746, 10.481, 5.771], [3.649, 1.097, 5.586], [9.071, 6.394, 5.538], [5.12, 4.983, 10.086], [6.21, 5.67, 12.411], [9.815, 1.931, 7.271], [0.899, 1.515, 5.171], [4.945, 3.33, 12.317], [9.45, 4.824, 7.6], [9.256, 0.728, 8.21], [8.181, 7.773, 7.698], [7.981, 8.925, 5.332], [5.011, 6.286, 14.72], [7.175, 3.562, 11.122], [8.751, 1.072, 5.054], [1.726, 9.037, 14.695], [6.462, 8.261, 9.693], [1.135, 3.083, 9.693], [1.849, 7.185, 20.024], [6.999, 9.979, 23.282], [6.839, 10.967, 16.163], [8.749, 7.395, 22.184], [5.246, 2.143, 22.181], [3.454, 10.997, 19.658], [5.247, 7.392, 22.185], [8.703, 1.921, 20.035], [5.27, 3.076, 18.316], [5.242, 9.336, 16.282], [5.234, 8.487, 18.182], [8.565, 1.728, 16.38], [1.746, 0.774, 23.652], [8.849, 9.891, 19.667], [0.002, 5.986, 21.704], [0.215, 9.911, 17.701], [-0.002, 9.982, 23.283], [1.747, 7.393, 22.188], [-0.006, 11.236, 21.699], [5.449, 1.976, 16.335], [1.748, 1.876, 20.016], [3.495, 11.231, 21.697], [-0.002, 4.73, 23.285], [6.998, 3.256, 21.893], [1.745, 3.58, 23.709], [5.216, 4.598, 19.757], [6.979, 5.787, 19.455], [1.713, 4.65, 19.525], [3.642, 4.384, 17.721], [8.749, 8.831, 23.71], [1.672, 9.825, 19.827], [5.247, 0.772, 23.654], [7.017, 10.864, 19.692], [-0.002, 8.512, 21.893], [8.718, 7.033, 19.994], [8.266, 9.386, 15.662], [8.745, 0.772, 23.658], [3.545, 5.749, 19.532], [8.749, 2.144, 22.183], [3.498, 9.979, 23.282], [0.059, 5.894, 19.608], [1.747, 8.833, 23.712], [5.227, 1.873, 20.076], [3.39, 9.729, 17.99], [6.999, 11.229, 21.698], [3.497, 8.506, 21.896], [10.46, 2.085, 18.135], [3.468, 7.085, 17.935], [1.11, 4.41, 16.778], [1.768, 8.441, 18.275], [-0.003, 3.264, 21.89], [0.042, 11.046, 19.598], [10.47, 1.985, 14.43], [6.998, 8.506, 21.894], [8.744, 6.022, 23.655], [1.867, 3.146, 18.069], [5.22, 9.806, 19.76], [0.203, 7.113, 18.024], [5.248, 3.58, 23.707], [3.494, 5.979, 21.702], [8.538, 2.914, 18.243], [5.21, 7.114, 19.978], [6.995, 5.98, 21.699], [3.496, 3.257, 21.894], [5.245, 6.021, 23.657], [3.496, 4.728, 23.285], [8.749, 3.58, 23.711], [1.745, 2.145, 22.18], [8.238, 1.864, 13.074], [5.248, 8.831, 23.708], [6.998, 4.728, 23.283], [1.747, 6.023, 23.664], [8.756, 9.457, 13.046], [3.7, 0.663, 16.123], [6.163, 1.518, 12.415], [1.785, 1.747, 16.404], [10.506, 0.976, 16.209], [6.909, 1.715, 18.244], [6.966, 4.246, 18.006], [6.801, 7.106, 17.969], [0.441, 10.024, 14.735], [8.778, 8.383, 17.923], [7.569, 4.954, 14.561], [9.573, 4.007, 14.065], [3.558, 1.865, 18.19], [9.783, 0.717, 13.01], [4.959, 8.592, 14.08], [2.635, 5.772, 15.98], [10.516, 3.863, 12.106], [9.108, 4.605, 19.203], [6.002, 10.739, 14.275], [6.949, 9.768, 17.93], [1.957, 8.156, 16.055]]}, "notes_on_the_results": {"known_limit": "Where our DFT code holds a lanthanide's 4f shell in the core, it uses pslibrary's PAW files with an added f projector. That projector was set by agreement with VASP, so a repeat in VASP isn't wholly independent. "}, "run_times": ["melt and quench of 2 cells with the learned potential PET-MAD, 64 runs (165 atoms): 2,221 to 6,675 s each on 4 vCPUs (AMD EPYC, Intel Xeon).", "r²SCAN relaxation in our DFT code, 128 runs (165 atoms): 161 to 1,222 s each on 16 vCPUs (AMD EPYC, Intel Xeon).", "HSE06 single point in our DFT code, 4 runs (165 atoms): 526 to 1,057 s each on 16 vCPUs (AMD EPYC, Intel Xeon)."]}